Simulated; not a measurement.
{"formula": "Pd2HfTe3", "space_group": "P2_1/m", "property": "orbital make-up of the electronic states", "method": {"name": "r²SCAN+rVV10, with Löwdin's projections of the states", "program": "our DFT code", "known_error": "In our tests on 61 crystals, our DFT code and VASP agreed within 0.05 eV on a centre and 1 point on a share nine times in ten, but another choice of orbitals often changes a share by 10 to 60% of itself, and typically moves a centre by 0.1 eV, or by 0.3 for an early metal's d and 0.7 for a metal's p."}, "notes": ["Our DFT code projects the states on free atoms' orbitals, made orthogonal by Löwdin's method, and our own script averages over energy, so counts and shares are approximate.", "A shell's centre is the mean energy of the middle 80% of its filled states, over all its element's atoms, and its marks are the means around their 10% and 90% points. Its count includes its share of the bonds, so a formally empty shell has one too.", "Energies are from the Fermi level, and states are counted down to −12 eV, or −17 for Hf 5d, Te 5s and Te 5p. A shell may have gaps between its marks, so its centre is a mean and needn't be a level. Weight in a distant band can pull a mark far out, and the centre too.", "Densities of states are of both spins, and are converged to about 5%, except beside narrow peaks and in dips. Those at the Fermi level are averaged over about 0.1 eV, so beside a steep edge they take in its tail.", "The rest of the states lies in shells that aren't named, such as most elements' outer s, or in no orbital, as between the atoms. Most metals' empty p shells aren't projected on, so their neighbours' counts and shares take in part of that weight.", "These states are calculated without spin–orbit coupling, which would split Hf 5d and Te 5p."], "structure": {"cell": {"a": 7.504, "b": 3.962, "c": 10.583, "beta": 103.6}, "sites": [["Pd", "2e", 0.0608, 0.25, 0.4295], ["Pd", "2e", 0.5991, 0.25, 0.0881], ["Hf", "2e", 0.1994, 0.25, 0.705], ["Te", "2e", 0.5779, 0.25, 0.8289], ["Te", "2e", 0.7011, 0.25, 0.4815], ["Te", "2e", 0.9718, 0.25, 0.1653]], "relaxed_in": "r²SCAN+rVV10", "starting_structure": "a calculated one from the Alexandria database"}, "values": {"filled_shells": {"Pd 4d": {"electrons_per_atom": 9.3, "centre_eV": -3.08, "lower_mark_eV": -4.8, "upper_mark_eV": -1.1}, "Hf 5d": {"electrons_per_atom": 3.0, "centre_eV": -2.54, "lower_mark_eV": null, "upper_mark_eV": -0.5}, "Te 5s": {"electrons_per_atom": 1.8, "centre_eV": -11.22, "lower_mark_eV": -12.0, "upper_mark_eV": -6.3}, "Te 5p": {"electrons_per_atom": 4.2, "centre_eV": -2.87, "lower_mark_eV": -5.1, "upper_mark_eV": -0.5}}, "states_at_the_fermi_level_per_eV_per_atom": 0.63, "mean_states_per_eV_per_atom_in_ranges_from_the_fermi_level": {"−1.5 to 0 eV": 0.85, "−0.3 to 0 eV": 0.77, "0 to 0.3 eV": 0.51, "0 to 1.5 eV": 0.23}, "shares_at_the_fermi_level_percent": {"Te 5p": 52, "Pd 4d": 31, "Hf 5d": 13, "Te 5s": 1, "the rest": 4}, "states_at_the_fermi_level_per_eV_per_atom_of_its_element": {"Pd 4d": 0.58, "Hf 5d": 0.48, "Te 5s": 0.012, "Te 5p": 0.65}}, "ground_state": {"method": "r²SCAN+rVV10", "program": "our DFT code", "energy_above_hull_meV_per_atom": 63, "magnetic_order": "none"}, "notes_on_the_results": {"notes": ["Part of Hf 5d lies far down, among the s bands, which pull its lower mark down to −7.6 eV, so that isn't given as a value.", "Within 1.5 eV of the Fermi level the density of states, per eV and atom and averaged over about 0.1 eV, is highest (1.14) at −1.00 eV. Within 1.5 eV of the Fermi level it is lowest (0.059) at +1.35 eV."]}, "run_times": {"this_property": ["Our DFT code, r²SCAN+rVV10 single point with density of states (12 atoms, 180 k-points, 1,071-point k-mesh for the density of states): 1.7 min on 16 vCPUs (Intel Xeon)."]}}